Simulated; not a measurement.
{"material": "amorphous Hf₆₉Al₁₈Ti₁₃ oxide", "nominal_atomic_percent": {"Al": 6.19, "Hf": 23.71, "O": 65.64, "Ti": 4.47}, "how_its_cells_were_made": "The learned potential PET-MAD-S 1.6 cooled 6 melts of about 100 atoms (starting temperature 4200 to 4500 K) at 93 to 99 K/ps, with its pressure corrected to DFT's, to 45% of their starting temperature, and then to 300 K in a few ps. VASP, in r²SCAN+rVV10 without spin, then relaxed each glass's atoms and volume at 0 K. Springs kept the hot anions from pairing. So fast a quench leaves more disorder than a real glass has, and the composition may really crystallise or unmix.", "cell": "Number 2 of 6. One cell's values scatter about the glass's.", "atoms_in_the_cell": {"Al": 6, "Hf": 24, "O": 65, "Ti": 4}, "structure": {"method": "A learned potential's quench, last relaxed in r²SCAN+rVV10 by our DFT code.", "cubic_cell_side_angstrom": 10.729, "positions_angstrom": {"Al": [[9.98, 8.9, 0.45], [0.8, 3.34, 9.65], [6.05, 9.92, 7.23], [7.09, 4.88, 1.97], [8.04, 8.86, 9.39], [7.8, 5.42, 4.66]], "Hf": [[2.56, 9.49, 0.28], [8.57, 5.69, 9.97], [4.57, 7.0, 5.76], [8.75, 2.06, 6.65], [3.3, 1.14, 8.27], [6.01, 2.85, 9.31], [5.89, 3.88, 6.4], [0.25, 0.18, 8.69], [9.24, 2.98, 3.22], [9.93, 5.17, 6.42], [3.48, 4.13, 1.1], [2.85, 9.85, 5.78], [5.4, 7.43, 10.57], [5.5, 2.56, 3.17], [1.82, 7.3, 8.25], [7.39, 7.96, 2.18], [2.04, 1.81, 3.57], [0.83, 5.31, 3.61], [2.32, 3.75, 6.71], [0.28, 9.24, 3.24], [10.12, 8.63, 6.42], [4.9, 9.93, 3.13], [8.86, 2.59, 0.14], [3.4, 7.08, 2.58]], "O": [[6.9, 2.36, 7.53], [10.28, 3.31, 7.0], [6.72, 10.01, 8.83], [3.56, 2.53, 2.41], [2.12, 0.28, 9.77], [2.09, 5.22, 8.36], [9.6, 5.01, 4.24], [8.81, 1.61, 4.7], [7.25, 3.77, 3.53], [4.35, 3.91, 9.98], [5.61, 3.92, 1.63], [3.02, 7.98, 6.81], [10.13, 4.41, 9.95], [1.07, 9.07, 5.19], [4.21, 6.83, 8.95], [4.89, 3.17, 4.86], [8.51, 8.5, 7.64], [6.37, 5.87, 5.79], [1.97, 7.88, 10.13], [9.77, 0.4, 7.16], [3.95, 5.17, 6.58], [5.98, 8.2, 6.73], [2.47, 5.16, 2.53], [8.62, 5.66, 7.97], [4.51, 9.23, 10.32], [7.03, 6.26, 0.74], [0.54, 3.28, 3.17], [7.39, 6.24, 3.17], [0.71, 9.48, 1.15], [0.76, 0.4, 3.28], [4.83, 1.15, 9.6], [7.19, 1.47, 10.45], [4.16, 8.66, 4.61], [1.22, 5.04, 5.49], [1.88, 0.2, 7.18], [7.5, 3.92, 10.06], [1.86, 3.52, 0.27], [4.19, 2.88, 7.52], [7.23, 10.69, 6.15], [9.37, 9.5, 4.61], [8.75, 4.22, 1.53], [1.77, 2.6, 8.32], [2.06, 2.36, 5.41], [4.33, 6.18, 4.01], [3.46, 0.34, 4.17], [8.0, 4.04, 5.94], [10.4, 1.89, 9.78], [5.2, 0.3, 1.45], [3.08, 9.16, 2.2], [7.08, 9.0, 0.33], [9.35, 7.51, 10.32], [6.99, 7.24, 9.13], [0.54, 8.97, 8.08], [5.31, 8.06, 1.99], [9.47, 9.99, 9.88], [6.31, 0.83, 3.71], [9.29, 8.66, 2.1], [6.85, 9.18, 3.66], [1.2, 7.29, 3.16], [0.21, 6.82, 7.03], [4.02, 6.22, 0.83], [8.69, 6.84, 5.71], [9.04, 1.63, 1.86], [4.43, 10.59, 7.05], [5.9, 4.76, 8.23]], "Ti": [[5.96, 10.68, 10.56], [4.07, 5.11, 8.59], [7.43, 7.01, 7.23], [7.81, 10.62, 4.5]]}}, "density": {"method": "The volume that VASP's r²SCAN+rVV10 gave after the learned potential's quench.", "known_error": "It was 4% from the measured density (root mean square) in 45 oxide glasses and dense films.", "g_per_cm3": 7.63}, "thermal_conductivity": {"method": "Calculated by the harmonic theory of Allen and Feldman, in r²SCAN+rVV10 without spin, by our plane-wave PAW DFT code. That relaxed the cell's atoms again at its volume, to 0.003 eV/Å, and found its force constants by perturbation theory, at 500 eV and Γ. They were interpolated to 4×4×4 wavevectors, with the long-ranged forces of the Born charges. A mode's diffusivity sums its couplings to the others by the heat flux, and we gave that sum's delta function a Gaussian's standard deviation of 1.2 meV, which is four spacings of the lower half of the modes. The modes have Bose–Einstein statistics, and the structure is frozen at every temperature. Anharmonicity, the long free paths of sound waves, any electrons' heat and a film's interfaces are left out.", "known_error": "It usually reads low, and it failed its check on films. For about 55 bulk oxide glasses at room temperature, it gave a median 0.8 of the measured value, and 0.65 to 1.1 for eight in ten. About a quarter of those were measured as diffusivities, which we multiplied by our own heat capacities. For 19 oxide and nitride films the median was 0.8 too, but that range was 0.5 to 1.6, and it predicted the changes between one laboratory's films no better than assuming none. In–Zn and In–Ga–Zn oxides read 0.45 to 0.75, and no oxide of Hf or Zr could be checked. Other temperatures are nearly unchecked, and the cold values can be much lower still, as Si₃N₄'s was at 100 K.", "cautions": ["Some of these results are doubtful; see the notes after them."], "at_300_k_w_per_m_k": 0.819, "along_x_y_and_z_at_300_k_w_per_m_k": [0.816, 0.806, 0.835], "by_temperature_w_per_m_k": {"100 K": 0.388, "150 K": 0.541, "200 K": 0.661, "250 K": 0.752, "300 K": 0.819, "400 K": 0.906, "500 K": 0.955, "600 K": 0.986}, "notes_on_the_results": {"cautions": ["In this cell, some interpolated modes away from Γ are imaginary, and are left out."]}}, "dielectric_response": {"method": "Perturbation theory in r²SCAN+rVV10 by our DFT code, on a shifted 2×2×2 mesh, with the ions' part from the harmonic modes at Γ. One soft mode can dominate that part in a cell.", "known_error": "These weren't themselves checked against measurements. In 356 oxide cells both constants were a median 2% above those of a method in VASP, whose static constant erred by about 25% against measured oxides. That one was 1.6 to 1.8 times too high for five of nine films with much La or Zr, and only 0.4 to 0.6 of the four highest measured constants, those of Nb₂O₅, SrTa₂O₆, LaLuO₃ and a bismuth borate.", "electronic_dielectric_constant": 4.09, "static_dielectric_constant": 16.4, "mean_born_charges_e": {"Al": 3.07, "Hf": 4.9, "O": -2.38, "Ti": 4.75}}, "run_times": ["r²SCAN+rVV10 relaxation, perturbation theory with a field and Allen–Feldman sums in our DFT code (99 atoms): 688 s on 16 vCPUs (AMD EPYC)."]}